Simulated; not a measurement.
{"formula": "HoAl2", "space_group": "Fd-3m", "property": "orbital make-up of the electronic states", "method": {"name": "r²SCAN, with Löwdin's projections of the states", "program": "our DFT code", "known_error": "In our tests on 61 crystals, our DFT code and VASP agreed within 0.05 eV on a centre and 1 point on a share nine times in ten, but another choice of orbitals often changes a share by 10 to 60% of itself, and typically moves a centre by 0.1 eV, or by 0.3 for an early metal's d and 0.7 for a metal's p."}, "notes": ["Our DFT code projects the states on free atoms' orbitals, made orthogonal by Löwdin's method, and our own script averages over energy, so counts and shares are approximate.", "A shell's centre is the mean energy of the middle 80% of its filled states, over all its element's atoms, and its marks are the means around their 10% and 90% points. Its count includes its share of the bonds, so a formally empty shell has one too.", "Energies are from the Fermi level, and states are counted down to −17 eV. A shell may have gaps between its marks, so its centre is a mean and needn't be a level. Weight in a distant band can pull a mark far out, and the centre too.", "Densities of states are of both spins, and are converged to about 5%, except beside narrow peaks and in dips. Those at the Fermi level are averaged over about 0.1 eV, so beside a steep edge they take in its tail.", "The rest of the states lies in shells that aren't named, such as most elements' outer s, or in no orbital, as between the atoms. Most metals' empty p shells aren't projected on, so their neighbours' counts and shares take in part of that weight.", "The d shell of Ho is wide enough to take in part of the neighbours' states, so its weight in the filled states and at the Fermi level can be too high.", "The remaining notes are on the crystal's structure and ground state.", "Ho is calculated as trivalent, with its 4f electrons held in the core, so their moment and levels are left out. Its PAW file is pslibrary's, regenerated with an added f projector that was set by agreement with VASP."], "caution": "The crystal's structure or ground state is in some doubt; see the notes after the results.", "values": {"filled_shells": {"Ho 5d": {"electrons_per_atom": 2.2, "centre_eV": -1.89, "lower_mark_eV": -5.3, "upper_mark_eV": -0.2}, "Al 3p": {"electrons_per_atom": 2.2, "centre_eV": -3.14, "lower_mark_eV": -7.2, "upper_mark_eV": -0.6}}, "states_at_the_fermi_level_per_eV_per_atom": 0.66, "mean_states_per_eV_per_atom_in_ranges_from_the_fermi_level": {"−1.5 to 0 eV": 0.51, "−0.3 to 0 eV": 0.67, "0 to 0.3 eV": 0.4, "0 to 1.5 eV": 0.42}, "shares_at_the_fermi_level_percent": {"Ho 5d": 55, "Al 3p": 36, "the rest": 9}, "states_at_the_fermi_level_per_eV_per_atom_of_its_element": {"Ho 5d": 1.08, "Al 3p": 0.36}}, "structure": {"origin_choice": 2, "cell": {"a": 7.802}, "sites": [["Ho", "8a", 0.125, 0.125, 0.125], ["Al", "16d", 0.5, 0.5, 0.5]], "relaxed_in": "r²SCAN", "starting_structure": "a calculated one from the Materials Project"}, "ground_state": {"method": "r²SCAN", "program": "our DFT code", "energy_above_hull_meV_per_atom": 0, "magnetic_order_without_4f_moments": "none"}, "notes_on_the_results": {"notes": ["Within 1.5 eV of the Fermi level the density of states, per eV and atom and averaged over about 0.1 eV, is highest (0.79) at −0.10 eV. It stays above half of that from −1.08 to +0.13 eV. Within 1.5 eV of the Fermi level it is lowest (0.21) at +0.55 eV.", "The remaining notes are on the crystal's structure and ground state.", "Learned potentials relaxed some other structures of this formula and put them higher, and DFT didn't calculate them, so one may still be lower."]}, "run_times": {"this_property": ["Our DFT code, r²SCAN single point with density of states (6 atoms, 8×8×8 k-mesh, 15×15×15 k-mesh for the density of states): 32 s on 4 vCPUs (Intel Xeon)."]}}